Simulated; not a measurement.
{"formula": "CaP", "space_group": "P-62m", "property": "point defect", "of": {"defect": "P vacancy", "site": ["P", "4h", "1/3", "2/3", 0.2007]}, "method": {"name": "DD-RSH-CAM supercell at one k-point, with the atoms held where r²SCAN left them after a search in PBEsol, and corrected for its size", "program": "VASP 6.6.1, with our DFT code for the band gap and the permittivities, and pydefect 0.10.1 for the correction"}, "caution": "Some of these results are doubtful; see the notes after them.", "values": {"stable_charges": null, "transition_levels": null}, "structure": {"cell": {"a": 7.638, "c": 5.724}, "sites": [["Ca", "3f", 0.3083, 0, 0], ["Ca", "3g", 0.6428, 0, 0.5], ["P", "2e", 0, 0, 0.3042], ["P", "4h", "1/3", "2/3", 0.2007]], "relaxed_in": "r²SCAN", "starting_structure": "a calculated one from the Materials Project"}, "ground_state": {"method": "r²SCAN", "program": "our DFT code", "energy_above_hull_meV_per_atom": 0, "magnetic_order": "none"}, "notes_on_the_results": {"notes": ["Charges from +3 to −1 were calculated, in a supercell of 48 atoms whose images lie 9.5 Å apart. There, at one mean-value k-point, away from Γ, VASP relaxed eight defect structures with PBEsol, and then, with r²SCAN, the best at each charge that the defect held. A relaxation stops, often at its first step in the second functional, once it is predicted to gain under 4 meV more in the first or 8 meV in the second, and that gain is counted. One that runs out of steps may have up to 50 meV left. The size correction (after Kumagai and Oba) uses a static permittivity of 10.0 to 15.3 by axis. Of two sites it is on the one that is lowest at a charge of +1, by 0.09 eV in PBEsol. Its other charges were started only there, and on another site its levels may differ.", "VASP then ran DD-RSH-CAM on two of the defect's structures and on the perfect cell, with the atoms held. Those are the states that were stable in r²SCAN or might become so, and the hybrid hasn't tested any other charge. The valence-band top is the perfect cell's highest level, moved by r²SCAN's step from its k-point to the true top, and the gap of 1.2 eV is DD-RSH-CAM's by our DFT code. DD-RSH-CAM's share of exact exchange falls from 100% at short range to 14% at long range, which is the inverse of the crystal's electronic permittivity, and is half way between at 0.4 Å.", "Its levels in DD-RSH-CAM aren't settled, since at a charge of 0 a carrier has a wide orbital, which in so small a cell gains up to 0.2 eV too much by exchange with itself.", "Counting from the valence-band top, the study from r²SCAN's energies, in HSE06's gap of 1.0 eV, has (+1/0) not settled.", "These further numbers aren't settled. By DD-RSH-CAM's own states, at +1 and 0, (+1/0) lies 0.05 eV below the conduction-band bottom. The energy of an electron in a wide orbital depends on the cell. At its one k-point, the perfect crystal's lowest empty level lies 0.46 eV above the conduction-band bottom, and the electron gains up to 0.24 eV by exchange with itself.", "The remaining notes are on the crystal's structure and ground state.", "At its size, the gap in r²SCAN is typically 20 to 40% too narrow, by our tests, and can be under half the real one."], "on_the_method": {"known_error": "This sort of defect wasn't checked systematically, but donors' levels deeper than 0.1 eV were 0.4 eV from measured ones on average, and anion vacancies' 0.2 eV."}}, "run_times": {"this_property": ["Our DFT code, r²SCAN DFPT permittivity and Born charges with their ground state (12 atoms, 96 k-points, 288-point k-mesh for the density and further k-points of its own for the field's response): 65 s on 16 vCPUs (AMD EPYC).", "Our DFT code, RPA@r²SCAN dielectric matrix at one q-point with its ground state (12 atoms, 2 k-points, 1,206 empty bands, 150 eV screening cutoff): 26 s on 16 vCPUs (Intel Xeon).", "Our DFT code, DD-RSH-CAM single point (12 atoms, 80 k-points): 1.9 min on 16 vCPUs (Intel Xeon).", "Our DFT code, DD-RSH-CAM's screened stand-in single point with band energies (12 atoms, 80 k-points, bands at 2 k-points): 2.0 min on 16 vCPUs (Intel Xeon).", "Our DFT code, r²SCAN single point (12 atoms, 36 k-points): 12 s on 4 vCPUs (Intel Xeon).", "Our DFT code, HSE06 single point with band energies (12 atoms, 80 k-points, bands at 2 k-points): 78 s on 16 vCPUs (Intel Xeon).", "Our DFT code, r²SCAN single point with band energies (12 atoms, 80 k-points, bands at 4 k-points): 11 s on 4 vCPUs (Intel Xeon).", "Our DFT code, r²SCAN DFPT Γ-point phonons, permittivity and Born charges with their ground state (12 atoms, 96 k-points, 288-point k-mesh for the density and further k-points of its own for the field's response): 81 s on 16 vCPUs (AMD EPYC).", "pydefect, finite-size charge corrections, 19 runs: 2 to 6 s each on 4 vCPUs (AMD EPYC), summing to 68 s.", "Its runs, timed or not, include those on the perfect crystal, and the semilocal search for the defect's structures."]}}